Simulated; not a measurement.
{"formula": "Y4Sb3S", "space_group": "Cmmm", "property": "orbital make-up of the electronic states", "method": {"name": "r²SCAN+rVV10, with Löwdin's projections of the states", "program": "our DFT code", "known_error": "In our tests on 61 crystals, our DFT code and VASP agreed within 0.05 eV on a centre and 1 point on a share nine times in ten, but another choice of orbitals often changes a share by 10 to 60% of itself, and typically moves a centre by 0.1 eV, or by 0.3 for an early metal's d and 0.7 for a metal's p."}, "notes": ["Our DFT code projects the states on free atoms' orbitals, made orthogonal by Löwdin's method, and our own script averages over energy, so counts and shares are approximate.", "A shell's centre is the mean energy of the middle 80% of its filled states, over all its element's atoms, and its marks are the means around their 10% and 90% points. Its count includes its share of the bonds, so a formally empty shell has one too.", "Energies are from the Fermi level, and states are counted down to −17 eV. A shell may have gaps between its marks, so its centre is a mean and needn't be a level. Weight in a distant band can pull a mark far out, and the centre too.", "Densities of states are of both spins, and are converged to about 5%, except beside narrow peaks and in dips. Those at the Fermi level are averaged over about 0.1 eV, so beside a steep edge they take in its tail.", "The rest of the states lies in shells that aren't named, such as most elements' outer s, or in no orbital, as between the atoms. Most metals' empty p shells aren't projected on, so their neighbours' counts and shares take in part of that weight.", "The d shell of Y is wide enough to take in part of the neighbours' states, so its weight in the filled states and at the Fermi level can be too high.", "These states are calculated without spin–orbit coupling, which would split Sb 5p."], "structure": {"cell": {"a": 8.532, "b": 12.066, "c": 4.265}, "sites": [["Y", "4g", 0.2403, 0, 0], ["Y", "4j", 0, 0.2441, 0.5], ["Sb", "2c", 0.5, 0, 0.5], ["Sb", "4e", 0.25, 0.25, 0], ["S", "2d", 0, 0, 0.5]], "relaxed_in": "r²SCAN+rVV10", "starting_structure": "a calculated one from the Alexandria database"}, "values": {"filled_shells": {"Y 4d": {"electrons_per_atom": 2.0, "centre_eV": -3.28, "lower_mark_eV": null, "upper_mark_eV": -1.0}, "Sb 5s": {"electrons_per_atom": 1.5, "centre_eV": -9.74, "lower_mark_eV": -10.3, "upper_mark_eV": -8.9}, "Sb 5p": {"electrons_per_atom": 3.9, "centre_eV": -2.85, "lower_mark_eV": -4.3, "upper_mark_eV": -1.7}, "S 3p": {"electrons_per_atom": 4.8, "centre_eV": -4.91, "lower_mark_eV": -5.5, "upper_mark_eV": -3.5}}, "states_at_the_fermi_level_per_eV_per_atom": 0.24, "mean_states_per_eV_per_atom_in_ranges_from_the_fermi_level": {"−1.5 to 0 eV": 0.15, "−0.3 to 0 eV": 0.21, "0 to 0.3 eV": 0.33, "0 to 1.5 eV": 0.51}, "shares_at_the_fermi_level_percent": {"Y 4d": 80, "Sb 5p": 12, "S 3p": 2, "the rest": 5}, "states_at_the_fermi_level_per_eV_per_atom_of_its_element": {"Y 4d": 0.38, "Sb 5s": 0.002, "Sb 5p": 0.077, "S 3p": 0.043}}, "ground_state": {"method": "r²SCAN+rVV10", "program": "our DFT code", "energy_above_hull_meV_per_atom": 38, "magnetic_order": "none"}, "notes_on_the_results": {"notes": ["Part of Y 4d lies far down, among the s bands, which pull its lower mark down to −8.4 eV, so that isn't given as a value.", "Within 1.5 eV of the Fermi level the density of states, per eV and atom and averaged over about 0.1 eV, is highest (0.82) at the upper end of that range. Within 1.5 eV of the Fermi level it is lowest (0.078) at −0.85 eV."]}, "run_times": {"this_property": ["Our DFT code, r²SCAN+rVV10 single point with density of states (8 atoms, 200 k-points, 1,600-point k-mesh for the density of states): 23 s on 16 vCPUs (AMD EPYC)."]}}